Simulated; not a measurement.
{"fragment": "CH3CCH", "formula": "C3H4", "face": "TaSi₂(10-12)", "about": "Part of a network of reactions for the thermal atomic layer deposition of TaSi2 on itself. The slab was cut from the crystal at rev-vdW-DF2's lattice (a = 4.800, c = 6.586 Å), and is 7.6 Å thick, with its lowest 52% of atoms held and Si outermost. In rev-vdW-DF2 it had the lowest surface energy of 24 endings of 6 low-index faces that aren't polar, each in its smallest cell, at chemical potentials midway between those of the film's equilibria with its two neighbouring solids. In rev-vdW-DF2's tests of this slab with Cl, CO and an adatom, a finer k-mesh than the energies' moved an energy of adsorption by up to 0.009 eV (0.6%), a wider cell (where the site was the same) by 0.01 eV (0.7%), and more held layers by 0.06 eV (3.8%), where the percentages are of those energies' mean size.", "method": "Plane-wave PAW DFT. rev-vdW-DF2 made the structures and vibrations, from starts that learned potentials proposed, and r²SCAN+rVV10, optB88-vdW and RPBE are single points on those structures. optB88-vdW is close kin to rev-vdW-DF2, so their agreement shows little, and RPBE has no dispersion, so it binds large fragments too weakly. A star marks what is adsorbed. Each fragment is alone in its cell on a clean face, where a film that grows is crowded and rough. Energies are electronic, with no zero-point energy unless they say so. The slab is Ta27Si60, with its lowest 45 atoms held, in a cell of 1.53 nm² by 25 Å, with a dipole correction. Its k-mesh is 2×2 shifted for structures and 3×3 shifted for energies, which are extrapolated from a Gaussian smearing of 0.2 eV. Each energy had a search for lower electronic states. rev-vdW-DF2's also tested for a magnet, and the other methods have spin only where it found one. Free molecules and solids were relaxed in rev-vdW-DF2 too, in cells and meshes of their own, and each method has one cutoff for them and the slab. Atoms count as bonded within 1.22 times the sum of their covalent radii plus 0.1 Å, and hollows of different stacking aren't told apart. Wavenumbers are with the slab held still, so by the reduced mass the stretch of a bond to one of its atoms is too low, by up to about half where that atom is much the lighter.", "search": "The learned potential PET-MAD relaxed 112 starts, which were made by docking it at random sites. It then tried 64 changes to the lowest. Another learned potential relaxed 144 more starts. DFT relaxed 5 of the proposed structures.", "known_errors": ["Against 9 binding energies of H, O and small molecules on Ru, Rh and Ir, derived from measurements, the mean absolute error was 0.33 eV (29% of the mean size) in rev-vdW-DF2, 0.49 (43%) in r²SCAN+rVV10, 0.33 (29%) in optB88-vdW and 0.29 (25%) in RPBE. In rev-vdW-DF2, all of them were too strong. RPBE's error is mostly that of NH₃ and two alkanes, which it binds too weakly or not at all. In rev-vdW-DF2, 7 differences between them of over 0.2 eV (0.61 on average) were 25% off, and 100% had the right sign. So rev-vdW-DF2 missed our pass mark (0.2 eV and 25%, with differences under 50% off and 85% right in sign). Trends between faces are barely tested. No measured case had a halogen, a precursor or a large ligand, or was on Mo or a compound.", "A random 75 early fragments were searched again, about three times as hard and from another seed. In rev-vdW-DF2 that found a state over 0.1 eV lower (3% of a mean formation energy) in 6 of them, by at most 0.8 eV. The larger ones among them had had about 50 to 65 starts on PET-MAD, where later ones have 112."], "adsorption_energy_eV": {"reaction": "CH3CCH(g) → CH3CCH*", "rev-vdW-DF2": -2.51, "r²SCAN+rVV10": -2.71, "optB88-vdW": -2.46, "RPBE": -1.66, "range": "1.05 eV, 45% of their mean size (0.25 eV without RPBE)", "signs": "agree"}, "formation_energy_eV": {"reaction": "3 CH4(g) → CH3CCH* + 4 H2(g)", "rev-vdW-DF2": 2.33, "r²SCAN+rVV10": 2.6, "optB88-vdW": 2.31, "RPBE": 3.31, "range": "1.00 eV, 38% of their mean size (0.29 eV without RPBE)", "signs": "agree"}, "desorption": {"about": "Whole, by detailed balance with an ideal gas, assuming that every collision sticks with no barrier, on 15 sites a nm². It may react sooner. The adsorbate's atoms vibrate harmonically on a rigid slab, with imaginary modes and those under 50 cm⁻¹ raised to that, which understates the entropy of what is loosely bound.", "°C": [200, 300, 400], "rev-vdW-DF2_zero_point_change_on_adsorbing_eV": 0.08, "free_energy_of_adsorption_at_10_Pa_eV": {"rev-vdW-DF2": [-1.15, -0.87, -0.6], "r²SCAN+rVV10": [-1.35, -1.08, -0.81], "optB88-vdW": [-1.1, -0.83, -0.56], "RPBE": [-0.3, -0.03, 0.24]}, "log10_rate_constant_per_s": {"rev-vdW-DF2": [-8.1, -3.6, -0.5], "r²SCAN+rVV10": [-10.3, -5.4, -2.0], "optB88-vdW": [-7.6, -3.2, -0.1], "RPBE": [0.9, 3.8, 5.8], "range": [11.2, 9.2, 7.8], "range_without_RPBE": [2.7, 2.2, 1.9]}}, "in_rev-vdW-DF2": {"bonded": "C to 1 Si and 1 Ta (×2)", "bonds_to_the_slab_Å": {"C1–Si(s)": [1.86], "C1–Ta(s)": [2.45], "C3–Si(s)": [1.9], "C3–Ta(s)": [2.52]}, "own_bonds_Å": {"C1–H2": 1.1, "C1–C3": 1.4, "C3–C4": 1.51, "C4–H5": 1.1, "C4–H6": 1.1, "C4–H7": 1.1}, "bader_charge_e": -1.55, "bader_charges_e": {"C1": -0.89, "H2": 0.04, "C3": -0.76, "C4": 0.03, "H5": 0.01, "H6": 0.01, "H7": 0.02}, "work_function_eV": {"clean": 4.94, "with_it": 4.65}, "d_band_centre_of_the_bonded_atoms_when_clean_eV": 0.61, "largest_move_of_a_slab_atom_Å": 0.14, "wavenumbers_cm-1": "113 167 195 267 308 403 422 666 793 945 989 1030 1182 1336 1351 1418 1422 2912 2973 2974 3002", "poses_and_their_eV_above_it_on_the_structures_mesh": [["C to 1 Si and 1 Ta (×2)", 0.0], ["C to 1 Si and 1 Ta (×2)", 0.03], ["C to 2 Ta; C to 1 Si and 1 Ta", 0.12], ["C to 1 Si and 1 Ta; C to 2 Ta", 0.18]], "structure_Å": "C1 0.00 0.00 0.85; H2 -0.88 0.26 1.45; C3 0.68 -1.18 1.15; C4 0.28 -1.99 2.36; H5 -0.81 -1.98 2.50; H6 0.61 -3.04 2.30; H7 0.75 -1.54 3.26; Ta(s) -0.25 -1.35 -1.18; Si(s) 0.65 1.23 -0.39; Si(s) 2.09 -1.83 0.06"}, "run_times": ["a search for a fragment's poses with the learned potential PET-MAD (94 atoms): 446 s on 16 vCPUs (AMD EPYC).", "relaxations with a learned potential, and not DFT (94 atoms): 23 s on one shared H100.", "rev-vdW-DF2 relaxation of a slab, 6 runs (87 to 94 atoms): 36 to 409 s each on 16 vCPUs (AMD EPYC, Intel Xeon).", "rev-vdW-DF2 single point on a slab, with a search for lower electronic states, 3 runs (87 to 94 atoms): 24 to 780 s each on 16 vCPUs (AMD EPYC, Intel Xeon).", "r²SCAN+rVV10 single point on a slab, with a search for lower electronic states, 2 runs (87 to 94 atoms): 135 to 792 s each on 16 vCPUs (AMD EPYC, Intel Xeon).", "optB88-vdW single point on a slab, with a search for lower electronic states, 2 runs (87 to 94 atoms): 43 to 378 s each on 16 vCPUs (AMD EPYC, Intel Xeon).", "RPBE single point on a slab, with a search for lower electronic states, 2 runs (87 to 94 atoms): 48 to 52 s each on 16 vCPUs (AMD EPYC).", "rev-vdW-DF2 force constants of an adsorbate by finite differences in the DFT code, 2 runs (94 atoms): 1,632 to 2,005 s each on 16 vCPUs (Intel Xeon)."]}